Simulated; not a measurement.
{"formula": "EuMg2Sb2", "space_group": "P-3m1", "property": "effective masses", "method": {"name": "r²SCAN+rVV10 without spin–orbit coupling or phonons, as the bare bands' conductivity masses, averaged over each edge's carriers at 300 K", "program": "The DFT code and BoltzTraP2 26.3.1", "known_error": "We have no test on magnets, whose masses depend strongly on the functional."}, "notes": ["A carrier's mass is the harmonic mean over directions.", "The distance to the next band is the least at one k-point, among the states within 0.1 eV of the edge.", "Spin–orbit coupling splits a degenerate valence top, and can make the holes' density-of-states mass lighter.", "The moments are held in their order, which a real crystal may have lost at 300 K. Another order, even of nearly the same energy, can halve or double a heavy mass.", "r²SCAN+rVV10 puts europium's filled 4f states too high, so the holes here may be theirs where a real crystal's aren't.", "The remaining notes are on the crystal's structure and ground state.", "r²SCAN can make the volume of a compound of divalent Eu 5% too small.", "r²SCAN puts europium's filled 4f states too high, so the real gap may be much wider than r²SCAN's.", "With spin–orbit coupling a gap in r²SCAN+rVV10 is usually too narrow, so it needn't be nearer the real one than the gap without.", "r²SCAN+rVV10 can choose the wrong magnetic order, or give one to a crystal that really has none."], "caution": "Some of these results are doubtful; see the notes after them.", "structure": {"cell": {"a": 4.684, "c": 7.655}, "sites": [["Eu", "1a", 0, 0, 0], ["Mg", "2d", "1/3", "2/3", 0.3695], ["Sb", "2d", "1/3", "2/3", 0.7487]], "relaxed_in": "r²SCAN+rVV10", "starting_structure": "a measured one from the Crystallography Open Database"}, "values": {"electron_mass_mₑ": 0.3, "electron_masses_by_direction_mₑ": {"in the ab plane": 0.2, "along c": 10}, "electron_density_of_states_mass_mₑ": 1.4, "effective_density_of_conduction_states_at_300_K_per_cm3": 4.1e+19, "distance_to_the_next_conduction_band_of_its_spin_eV": 0.29, "hole_mass_mₑ": 2.7, "hole_masses_by_direction_mₑ": {"in the ab plane": 1.9, "along c": 38}, "hole_density_of_states_mass_mₑ": 3.5, "effective_density_of_valence_states_at_300_K_per_cm3": 1.7e+20, "distance_to_the_next_valence_band_of_its_spin_eV": 0.0}, "ground_state": {"method": "r²SCAN+rVV10", "program": "dft", "energy_above_hull_meV_per_atom": 0, "magnetic_order": "antiferromagnetic", "kind_of_order_is_decided_in_this_method": false}, "notes_on_the_results": {"notes": ["Spin–orbit coupling, which is left out, takes much of r²SCAN+rVV10's gap, so the real masses may be far from these, and even several times lighter.", "Two bands of one spin meet at the valence top.", "The gap of these bands, 0.12 eV, is well under HSE06's, 1.04, so a light band's mass is probably too light.", "The magnetic cell is twice as large as the crystal's primitive cell. That folds the bands, so the next band can be the same one, brought from another wavevector.", "The remaining notes are on the crystal's structure and ground state.", "The magnetic order is undecided, since the lowest states are too close to rank with confidence."]}, "run_times": {"this_property": ["r²SCAN+rVV10 single point with band energies, 7 runs (10 atoms, 432 k-points, spin-polarised): from 9 s (bands at 1 k-point) to 31 s (bands at 251 k-points) on 16 vCPUs (AMD EPYC), summing to 2.5 min.", "BoltzTraP2, band interpolation and Boltzmann transport (10 atoms, 18 bands, 624 irreducible k-points): 33 s on 4 vCPUs (Intel Xeon).", "Together these used 43 vCPU-minutes."]}}